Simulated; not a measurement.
{"formula": "Co21In2B6", "space_group": "Fm-3m", "property": "Bader charges", "method": {"name": "r²SCAN, with Bader's analysis of the density", "program": "our DFT code", "known_error": "In our tests on over 100 crystals, our DFT code's and VASP's mean charges of an element differed by 0.01 e in the median, and by about 0.3 e at most, in perchlorates, where our DFT code's match a calculation with all the electrons."}, "notes": ["Sites are numbered by element in the order of the structure's list, and are given only where an element's atoms differ by 0.05 e or more.", "A Bader charge is not an oxidation state: in a salt it's usually smaller, and in an alloy it also counts how the atoms share the space.", "Our own script averages the atoms' charges, and gives any maximum of the density on a bond between two like atoms of a non-metal or metalloid to those atoms.", "Electrons between the atoms, as in an electride, count as an atom's unless the density has a maximum there.", "The remaining notes are on the crystal's structure and ground state.", "r²SCAN puts the magnetic metals Cr, Fe and Co too low in energy beside many of their compounds, so one that has been made can seem unstable, most of all where that element is among its competing phases.", "r²SCAN can give a metal moments that are too large, or that the real one lacks, and can choose the wrong order."], "structure": {"cell": {"a": 10.538}, "sites": [["Co", "4a", 0, 0, 0], ["Co", "32f", 0.3877, 0.3877, 0.3877], ["Co", "48h", 0, 0.1707, 0.1707], ["In", "8c", 0.25, 0.25, 0.25], ["B", "24e", 0.2699, 0, 0]], "relaxed_in": "r²SCAN", "starting_structure": "a calculated one from the Materials Project"}, "values": {"mean_charges_e": {"Co": 0.1, "In": 0.61, "B": -0.54}, "charges_of_unlike_sites_e": {"Co1": 0.3, "Co2": 0.09, "Co3": 0.08}, "mean_basin_volumes_Å3": {"Co": 10.4, "In": 14.2, "B": 7.6}}, "ground_state": {"method": "r²SCAN", "program": "our DFT code", "energy_above_hull_meV_per_atom": 60, "magnetic_order": "ferromagnetic"}, "run_times": {"this_property": ["Our DFT code, r²SCAN single point with Bader charges (29 atoms, 7×7×7 k-mesh, spin-polarised): 83 s on 16 vCPUs (AMD EPYC)."]}}